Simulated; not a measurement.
{"formula": "Ti2ReB2", "space_group": "P4/mbm", "property": "relaxed structure and formation energy", "method": {"name": "r²SCAN", "program": "our DFT code", "known_error": "On alloys and other crystals with few anions or none in our tests, it missed measured formation enthalpies by 0.05 eV per atom and volumes by 1.5% on average. Its competing phases and elements may have used one too. Put on one zero, their energies agreed within 0.13 meV per atom in nine of ten, but about one magnetic run in fifty ended in another state."}, "notes": ["A learned potential took the relaxation's first steps, and DFT finished it. No distortion of lower symmetry was looked for, except any that an order of spins or orbitals brings, so the crystal may be unstable against one.", "The values with spin–orbit coupling rest on a further run, with no atom moved. All the others leave it out. In our tests on six compounds, our DFT code and VASP differed by 0.01 eV per atom on average in the coupling's effect on the formation energy.", "The hull is built from a list of measured and predicted phases of these elements, in the same method. Most of those were relaxed by a learned potential and then loosely by DFT, which in a few left the potential's cell as it was.", "In our tests the cohesive energies of 22 transition metals missed by 0.4 eV per atom on average, and a compound carries its elements' errors in proportion.", "The states at the Fermi level are averaged over about 0.1 eV.", "Our list of phases has no other structure of this formula, so none was compared."], "structure": {"cell": {"a": 5.927, "c": 3.166}, "sites": [["Ti", "4g", 0.1804, 0.6804, 0], ["Re", "2b", 0, 0, 0.5], ["B", "4h", 0.3916, 0.8916, 0.5]], "relaxed_in": "r²SCAN", "before_relaxation": {"source": "a measured one from the Crystallography Open Database", "space_group": "P4/mbm", "cell": {"a": 5.898, "c": 3.189}, "sites": [["Ti", "4g", 0.18, 0.68, 0], ["Re", "2b", 0, 0, 0.5], ["B", "4h", 0.389, 0.889, 0.5]]}}, "values": {"formation_energy_eV_per_atom": -0.904, "energy_above_hull_meV_per_atom": 0, "cohesive_energy_eV_per_atom": 6.76, "band_gap_eV": 0.0, "states_at_fermi_level_per_eV_per_atom": 0.21, "unenhanced_sommerfeld_coefficient_mJ_per_K2_per_mol_of_atoms": 0.5, "density_g_per_cm3": 9.06, "volume_Å3_per_atom": 11.12, "magnetic_order": "none", "formation_energy_with_spin_orbit_eV_per_atom": -0.892, "band_gap_with_spin_orbit_eV": 0.0, "states_at_fermi_level_with_spin_orbit_per_eV_per_atom": 0.21, "dimensions_of_bonding": 3, "is_polar": false, "nearest_neighbours_Å": {"B–B": 1.82, "Ti–B": 2.37, "Re–B": 2.41}, "neighbours": {"Ti": "6 B at 2.37 Å, 4 Re at 2.69 Å and 7 Ti (1 at 3.03, 4 at 3.08 and 2 at 3.17 Å)", "Re": "4 B at 2.41 Å, 8 Ti at 2.69 Å and 2 Re at 3.17 Å", "B": "1 B at 1.82 Å, 6 Ti at 2.37 Å and 2 Re at 2.41 Å"}, "lowest_mixture_of_other_formulas": [{"formula": "TiB2", "space_group": "P6/mmm", "share_of_atoms": 0.6, "formation_energy_eV_per_atom": -1.115, "structure_is_from": "the Materials Project"}, {"formula": "TiRe", "space_group": "Imma", "share_of_atoms": 0.4, "formation_energy_eV_per_atom": -0.476, "structure_is_by_analogy": true}], "energy_above_that_mixture_meV_per_atom": -45}, "measured": ["Measured at an unlisted temperature: a = 5.898 Å and c = 3.189 Å (Izvestiya Akademii Nauk SSSR, Neorganicheskie Materialy 7, 452, 1971; COD 1510814). The relaxed volume is 0.3% larger. In the measured cell, the relaxed fractional coordinates put every atom within 0.03 Å of its measured place.", "Measured: volume 11.09 Å³/atom (diffraction)."], "notes_on_the_results": {"notes": ["The formation energy is relative to ω-Ti (lower in r²SCAN than its usual form), hcp Re and α-rhombohedral B.", "The TiRe in the mixture lies 49 meV per atom below a measured form, which is in space group Pm-3m (COD 1523516).", "The relaxed crystal is itself among the listed phases, one from the Materials Project, and the Materials Project or the COD lists a sample in its space group.", "No lower state came from starting with parallel spins."]}, "run_times": {"relaxation_and_ground_state": ["Our DFT code, r²SCAN single point, 5 runs (10 atoms): from 7 s (300 k-points, light settings) to 11 s (784 k-points) on 4 vCPUs (AMD EPYC), summing to 48 s.", "Our DFT code, r²SCAN relaxation (10 atoms, 350 k-points, 5 steps): 15 s on 4 vCPUs (AMD EPYC).", "Our DFT code, r²SCAN relaxation (10 atoms, 784 k-points, 4 steps): 11 s on 16 vCPUs (AMD EPYC).", "Our DFT code, r²SCAN single point with band energies (10 atoms, 400 k-points, bands at 190 k-points): 8 s on 16 vCPUs (AMD EPYC).", "Our DFT code, r²SCAN single point with density of states (10 atoms, 225 k-points, 1,800-point k-mesh for the density of states): 13 s on 4 vCPUs (AMD EPYC).", "Our DFT code, r²SCAN+SOC single point with density of states (10 atoms, 225 k-points, 1,800-point k-mesh for the density of states): 27 s on 16 vCPUs (AMD EPYC).", "Together these used 17 vCPU-minutes."]}}